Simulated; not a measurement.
{"formula": "Zr6WIr5", "space_group": "Immm", "property": "plasma frequency and Fermi velocity", "method": {"name": "r²SCAN", "program": "The DFT code and BoltzTraP2 26.3.1", "known_error": "In our tests on 28 metals, its plasma frequencies missed the measured ones by 13% in the median and were mostly too high, most of all in the magnets Fe and FeSn, at 1.7 and 2.6 times the measured."}, "notes": ["BoltzTraP2 interpolated the bands from 2800 irreducible k-points. The sums over the Fermi surface are at 300 K, without spin–orbit coupling. The plasma frequency is Drude's, unscreened. All electrons are taken to have one mean free path λ, which isn't calculated. Correlations that make electrons heavier are left out."], "structure": {"cell": {"a": 4.637, "b": 6.643, "c": 13.962}, "sites": [["Zr", "4g", 0, 0.2517, 0], ["Zr", "8l", 0, 0.2489, 0.334], ["W", "2b", 0, 0.5, 0.5], ["Ir", "2c", 0.5, 0.5, 0], ["Ir", "4i", 0, 0, 0.162], ["Ir", "4j", 0.5, 0, 0.325]], "relaxed_in": "r²SCAN", "starting_structure": "a calculated one from the Alexandria database"}, "values": {"plasma_frequency_eV": 4.22, "rms_fermi_velocity_1e5_m_per_s": 3.74, "resistivity_times_mean_free_path_1e-16_ohm_m2": 11.7, "lowest_plasma_frequency_eV": 3.91, "highest_plasma_frequency_eV": 4.67, "resistivity_times_mean_free_path_along_best_axis_1e-16_ohm_m2": 10.3, "resistivity_times_mean_free_path_along_worst_axis_1e-16_ohm_m2": 12.6}, "ground_state": {"method": "r²SCAN", "program": "dft", "energy_above_hull_meV_per_atom": 101, "magnetic_order": "none"}, "notes_on_the_results": {"notes": ["The plasma frequency is 4.67 eV along b, 4.04 along c and 3.91 along a, with a root mean square of 4.22. On their own k-mesh, these sums have 0.87 states per eV and atom at the Fermi level.", "The resistivity times λ is 10.3 × 10⁻¹⁶ Ω m² along b, 12.5 along a and 12.6 along c, with a harmonic mean of 11.7."]}, "run_times": {"this_property": ["r²SCAN single point with band energies, 12 runs (12 atoms, 192 k-points): from 9 s (bands at 66 k-points) to 45 s (bands at 320 k-points) on 16 vCPUs, summing to 5.0 min.", "BoltzTraP2, band interpolation and Boltzmann transport, 5 runs (12 atoms): from 4 s (8 bands, 66 irreducible k-points) to 55 s (9 bands, 2,800 irreducible k-points) on 4 vCPUs (AMD EPYC), summing to 81 s.", "Together these used 86 vCPU-minutes."]}}